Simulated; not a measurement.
{"material": "amorphous La₂Si₂O₇ on GaN", "family": "amorphous insulators on GaN and silicon carbide", "design": {"channel": "GaN", "host": "Si", "guest": "La", "share": 0.5, "nitrogen": 0}, "what": "one periodic stack of amorphous La₂Si₂O₇ and GaN(0001), with two interfaces", "formula": "Ga120La20H18N120O79Si20", "method": "Quenched from the melt with the learned potential PET-MAD, and partly relaxed in r²SCAN with the channel's inner planes held. The barriers use this stack's line-up, HSE06 edges for the channel, and dielectric-dependent PBE0 edges for the vibrating glass. The channel is two mirrored halves, whose backs are capped with hydrogen and face each other across a gap.", "check_against_measurements": {"summary": "Barriers for holes were compared with 18 photoemission values from three groups, mostly of simple oxides on GaN. A change of insulator within one group's values was 0.63 eV off, against 1.03 eV for predicting no change, but among the metal oxides alone it was hardly better than predicting no change. Barriers for electrons failed the same check (1.6 eV off, no better than no change), and oxynitrides, the interface's own dipole and the other properties are unchecked.", "properties": {"barrier for holes": {"bar": "missed, with an error in a change of 0.63 eV, where 0.5 was allowed and predicting no change gives 1.03", "least_change_taken_as_resolved": "0.65 eV"}}, "failed": {"barrier for electrons": "an error in a change of 1.63 eV, against a bar of 0.50 and 1.60 for predicting no change"}}, "known_limit": "Against 12 measured cases on GaN and SiC, ten of this method's conduction edges were within about 0.8 eV, as often high as low. MgO's was about 3 eV too low, and that of an oxide of Al and Ti 1.5 eV too high. So a change in the barrier for electrons between insulators was no better than predicting none.", "caveats": ["By our own rule, a cell is partly crystallised if its cations' strongest Bragg peak is over half a perfect crystal's. Glassy ones have 0.15 to 0.4 of it, and some lie between.", "The hybrid's gaps of these glasses can miss those of real films by about 2 eV either way. Silica's is 9.9 eV against a measured 8.9 (Afanas'ev and Stesmans, 2000), and MgO's barriers on GaN are 2.3 eV for holes and 0.1 for electrons, against a measured 1.2 and 2.8 (Supardan and colleagues, 2019)."], "against_photoemission": "This very pair wasn't compared. In the check's La₂O₃ on GaN, the barrier for holes is 0.97 eV below one group's measured value. In the check's SiO₂ on GaN, the barrier for holes is within 0.1 eV of the median of 2 series of measurements (whose values span 1.2 eV). This design may miss by another amount.", "quench_ps": 13.8, "partly_crystallised": false, "strongest_bragg_peak_of_the_cations": 0.252, "barriers_ev": {"electrons": 2.352, "holes": 1.246}, "r2scan_gap_at_one_k_point_ev": 2.272, "largest_force_left_ev_angstrom": 0.091, "structure_from_learned_potential": {"lattice_angstrom": [[9.567, 5.524, 0.0], [-9.567, 5.524, 0.0], [0.0, 0.0, 47.326]], "sites_fractional": [["Ga", 0.9959, 0.4982, 0.591], ["Ga", 0.1669, 0.8289, 0.5932], ["Ga", 0.997, 0.9963, 0.5924], ["Ga", 0.1626, 0.3277, 0.5924], ["Ga", 0.3268, 0.6589, 0.5914], ["Ga", 0.3294, 0.1665, 0.5889], ["Ga", 0.495, 0.5002, 0.5935], ["Ga", 0.6702, 0.8359, 0.5918], ["Ga", 0.503, 0.9971, 0.5928], ["Ga", 0.6582, 0.3268, 0.5938], ["Ga", 0.8293, 0.6606, 0.5972], ["Ga", 0.8335, 0.1685, 0.5926], ["N", 0.1646, 0.6635, 0.5779], ["N", 0.3351, 0.9977, 0.5801], ["N", 0.1607, 0.1619, 0.5772], ["N", 0.3277, 0.4948, 0.5786], ["N", 0.4967, 0.8271, 0.5801], ["N", 0.4976, 0.3357, 0.5791], ["N", 0.6666, 0.6661, 0.5807], ["N", 0.8352, 0.0025, 0.5783], ["N", 0.6644, 0.1645, 0.5788], ["N", 0.8262, 0.4958, 0.5803], ["N", 0.9971, 0.827, 0.5811], ["N", 0.9985, 0.3327, 0.5793], ["Ga", 0.1665, 0.6663, 0.5373], ["Ga", 0.3336, 0.9989, 0.538], ["Ga", 0.1651, 0.166, 0.537], ["Ga", 0.3327, 0.4989, 0.5377], ["Ga", 0.4997, 0.8325, 0.538], ["Ga", 0.5007, 0.3347, 0.5379], ["Ga", 0.6674, 0.6664, 0.5388], ["Ga", 0.8343, 0.001, 0.5376], ["Ga", 0.6667, 0.1669, 0.5379], ["Ga", 0.8318, 0.4999, 0.5387], ["Ga", 0.999, 0.8318, 0.539], ["Ga", 0.9999, 0.333, 0.5379], ["N", 0.0, 0.5, 0.5245], ["N", 0.1667, 0.8333, 0.5245], ["N", 0.0, 0.0, 0.5245], ["N", 0.1667, 0.3333, 0.5245], ["N", 0.3333, 0.6667, 0.5245], ["N", 0.3333, 0.1667, 0.5245], ["N", 0.5, 0.5, 0.5245], ["N", 0.6667, 0.8333, 0.5245], ["N", 0.5, 0.0, 0.5245], ["N", 0.6667, 0.3333, 0.5245], ["N", 0.8333, 0.6667, 0.5245], ["N", 0.8333, 0.1667, 0.5245], ["Ga", 0.0, 0.5, 0.4831], ["Ga", 0.1667, 0.8333, 0.4831], ["Ga", 0.0, 0.0, 0.4831], ["Ga", 0.1667, 0.3333, 0.4831], ["Ga", 0.3333, 0.6667, 0.4831], ["Ga", 0.3333, 0.1667, 0.4831], ["Ga", 0.5, 0.5, 0.4831], ["Ga", 0.6667, 0.8333, 0.4831], ["Ga", 0.5, 0.0, 0.4831], ["Ga", 0.6667, 0.3333, 0.4831], ["Ga", 0.8333, 0.6667, 0.4831], ["Ga", 0.8333, 0.1667, 0.4831], ["N", 0.1667, 0.6667, 0.4696], ["N", 0.3333, 1.0, 0.4696], ["N", 0.1667, 0.1667, 0.4696], ["N", 0.3333, 0.5, 0.4696], ["N", 0.5, 0.8333, 0.4696], ["N", 0.5, 0.3333, 0.4696], ["N", 0.6667, 0.6667, 0.4696], ["N", 0.8333, 1.0, 0.4696], ["N", 0.6667, 0.1667, 0.4696], ["N", 0.8333, 0.5, 0.4696], ["N", 0.0, 0.8333, 0.4696], ["N", 1.0, 0.3333, 0.4696], ["Ga", 0.1667, 0.6667, 0.4282], ["Ga", 0.3333, 1.0, 0.4282], ["Ga", 0.1667, 0.1667, 0.4282], ["Ga", 0.3333, 0.5, 0.4282], ["Ga", 0.5, 0.8333, 0.4282], ["Ga", 0.5, 0.3333, 0.4282], ["Ga", 0.6667, 0.6667, 0.4282], ["Ga", 0.8333, 1.0, 0.4282], ["Ga", 0.6667, 0.1667, 0.4282], ["Ga", 0.8333, 0.5, 0.4282], ["Ga", 0.0, 0.8333, 0.4282], ["Ga", 1.0, 0.3333, 0.4282], ["N", 0.0, 0.5, 0.4147], ["N", 0.1667, 0.8333, 0.4147], ["N", 0.0, 0.0, 0.4147], ["N", 0.1667, 0.3333, 0.4147], ["N", 0.3333, 0.6667, 0.4147], ["N", 0.3333, 0.1667, 0.4147], ["N", 0.5, 0.5, 0.4147], ["N", 0.6667, 0.8333, 0.4147], ["N", 0.5, 0.0, 0.4147], ["N", 0.6667, 0.3333, 0.4147], ["N", 0.8333, 0.6667, 0.4147], ["N", 0.8333, 0.1667, 0.4147], ["Ga", 0.0, 0.5, 0.3733], ["Ga", 0.1667, 0.8333, 0.3733], ["Ga", 0.0, 0.0, 0.3733], ["Ga", 0.1667, 0.3333, 0.3733], ["Ga", 0.3333, 0.6667, 0.3733], ["Ga", 0.3333, 0.1667, 0.3733], ["Ga", 0.5, 0.5, 0.3733], ["Ga", 0.6667, 0.8333, 0.3733], ["Ga", 0.5, 0.0, 0.3733], ["Ga", 0.6667, 0.3333, 0.3733], ["Ga", 0.8333, 0.6667, 0.3733], ["Ga", 0.8333, 0.1667, 0.3733], ["N", 0.1667, 0.6667, 0.3598], ["N", 0.3333, 1.0, 0.3598], ["N", 0.1667, 0.1667, 0.3598], ["N", 0.3333, 0.5, 0.3598], ["N", 0.5, 0.8333, 0.3598], ["N", 0.5, 0.3333, 0.3598], ["N", 0.6667, 0.6667, 0.3598], ["N", 0.8333, 1.0, 0.3598], ["N", 0.6667, 0.1667, 0.3598], ["N", 0.8333, 0.5, 0.3598], ["N", 0.0, 0.8333, 0.3598], ["N", 1.0, 0.3333, 0.3598], ["H", 0.3333, 1.0, 0.3383], ["H", 0.1667, 0.1667, 0.3383], ["H", 0.3333, 0.5, 0.3383], ["H", 0.5, 0.8333, 0.3383], ["H", 0.6667, 0.6667, 0.3383], ["H", 0.6667, 0.1667, 0.3383], ["H", 0.8333, 0.5, 0.3383], ["H", 0.0, 0.8333, 0.3383], ["H", 1.0, 0.3333, 0.3383], ["Ga", 0.0062, 0.5065, 0.9989], ["Ga", 0.172, 0.8368, 0.0044], ["Ga", 0.0023, 0.0002, 0.0016], ["Ga", 0.1678, 0.3349, 0.9984], ["Ga", 0.3379, 0.6735, 0.996], ["Ga", 0.3333, 0.1687, 0.002], ["Ga", 0.5022, 0.5007, 0.9974], ["Ga", 0.6663, 0.8328, 0.0016], ["Ga", 0.5037, 0.0054, 0.0035], ["Ga", 0.6775, 0.3362, 0.0015], ["Ga", 0.84, 0.6692, 0.9996], ["Ga", 0.8366, 0.165, 0.0027], ["N", 0.1731, 0.6691, 0.0135], ["N", 0.3382, 0.0057, 0.0157], ["N", 0.1677, 0.1696, 0.0138], ["N", 0.3362, 0.5044, 0.0112], ["N", 0.5012, 0.8364, 0.0135], ["N", 0.5053, 0.3346, 0.0123], ["N", 0.6689, 0.6657, 0.0125], ["N", 0.8341, 0.9978, 0.0154], ["N", 0.6712, 0.1673, 0.015], ["N", 0.8398, 0.5036, 0.0139], ["N", 0.0034, 0.8348, 0.0145], ["N", 0.0022, 0.3366, 0.0129], ["Ga", 0.1679, 0.6658, 0.0548], ["Ga", 0.334, 0.0011, 0.0564], ["Ga", 0.1664, 0.1675, 0.0551], ["Ga", 0.334, 0.5011, 0.0534], ["Ga", 0.4994, 0.8325, 0.0549], ["Ga", 0.501, 0.3343, 0.0545], ["Ga", 0.6668, 0.6658, 0.0543], ["Ga", 0.8332, 0.9994, 0.0558], ["Ga", 0.6675, 0.1669, 0.056], ["Ga", 0.8351, 0.501, 0.0549], ["Ga", 0.9995, 0.8332, 0.0555], ["Ga", 0.0012, 0.3346, 0.0545], ["N", 0.0, 0.5, 0.0684], ["N", 0.1667, 0.8333, 0.0684], ["N", 0.0, 0.0, 0.0684], ["N", 0.1667, 0.3333, 0.0684], ["N", 0.3333, 0.6667, 0.0684], ["N", 0.3333, 0.1667, 0.0684], ["N", 0.5, 0.5, 0.0684], ["N", 0.6667, 0.8333, 0.0684], ["N", 0.5, 0.0, 0.0684], ["N", 0.6667, 0.3333, 0.0684], ["N", 0.8333, 0.6667, 0.0684], ["N", 0.8333, 0.1667, 0.0684], ["Ga", 0.0, 0.5, 0.1098], ["Ga", 0.1667, 0.8333, 0.1098], ["Ga", 0.0, 0.0, 0.1098], ["Ga", 0.1667, 0.3333, 0.1098], ["Ga", 0.3333, 0.6667, 0.1098], ["Ga", 0.3333, 0.1667, 0.1098], ["Ga", 0.5, 0.5, 0.1098], ["Ga", 0.6667, 0.8333, 0.1098], ["Ga", 0.5, 0.0, 0.1098], ["Ga", 0.6667, 0.3333, 0.1098], ["Ga", 0.8333, 0.6667, 0.1098], ["Ga", 0.8333, 0.1667, 0.1098], ["N", 0.1667, 0.6667, 0.1233], ["N", 0.3333, 1.0, 0.1233], ["N", 0.1667, 0.1667, 0.1233], ["N", 0.3333, 0.5, 0.1233], ["N", 0.5, 0.8333, 0.1233], ["N", 0.5, 0.3333, 0.1233], ["N", 0.6667, 0.6667, 0.1233], ["N", 0.8333, 1.0, 0.1233], ["N", 0.6667, 0.1667, 0.1233], ["N", 0.8333, 0.5, 0.1233], ["N", 0.0, 0.8333, 0.1233], ["N", 1.0, 0.3333, 0.1233], ["Ga", 0.1667, 0.6667, 0.1646], ["Ga", 0.3333, 1.0, 0.1646], ["Ga", 0.1667, 0.1667, 0.1646], ["Ga", 0.3333, 0.5, 0.1646], ["Ga", 0.5, 0.8333, 0.1646], ["Ga", 0.5, 0.3333, 0.1646], ["Ga", 0.6667, 0.6667, 0.1646], ["Ga", 0.8333, 1.0, 0.1646], ["Ga", 0.6667, 0.1667, 0.1646], ["Ga", 0.8333, 0.5, 0.1646], ["Ga", 0.0, 0.8333, 0.1646], ["Ga", 1.0, 0.3333, 0.1646], ["N", 0.0, 0.5, 0.1782], ["N", 0.1667, 0.8333, 0.1782], ["N", 0.0, 0.0, 0.1782], ["N", 0.1667, 0.3333, 0.1782], ["N", 0.3333, 0.6667, 0.1782], ["N", 0.3333, 0.1667, 0.1782], ["N", 0.5, 0.5, 0.1782], ["N", 0.6667, 0.8333, 0.1782], ["N", 0.5, 0.0, 0.1782], ["N", 0.6667, 0.3333, 0.1782], ["N", 0.8333, 0.6667, 0.1782], ["N", 0.8333, 0.1667, 0.1782], ["Ga", 0.0, 0.5, 0.2195], ["Ga", 0.1667, 0.8333, 0.2195], ["Ga", 0.0, 0.0, 0.2195], ["Ga", 0.1667, 0.3333, 0.2195], ["Ga", 0.3333, 0.6667, 0.2195], ["Ga", 0.3333, 0.1667, 0.2195], ["Ga", 0.5, 0.5, 0.2195], ["Ga", 0.6667, 0.8333, 0.2195], ["Ga", 0.5, 0.0, 0.2195], ["Ga", 0.6667, 0.3333, 0.2195], ["Ga", 0.8333, 0.6667, 0.2195], ["Ga", 0.8333, 0.1667, 0.2195], ["N", 0.1667, 0.6667, 0.233], ["N", 0.3333, 1.0, 0.233], ["N", 0.1667, 0.1667, 0.233], ["N", 0.3333, 0.5, 0.233], ["N", 0.5, 0.8333, 0.233], ["N", 0.5, 0.3333, 0.233], ["N", 0.6667, 0.6667, 0.233], ["N", 0.8333, 1.0, 0.233], ["N", 0.6667, 0.1667, 0.233], ["N", 0.8333, 0.5, 0.233], ["N", 0.0, 0.8333, 0.233], ["N", 1.0, 0.3333, 0.233], ["H", 0.3333, 1.0, 0.2546], ["H", 0.1667, 0.1667, 0.2546], ["H", 0.3333, 0.5, 0.2546], ["H", 0.5, 0.8333, 0.2546], ["H", 0.6667, 0.6667, 0.2546], ["H", 0.6667, 0.1667, 0.2546], ["H", 0.8333, 0.5, 0.2546], ["H", 0.0, 0.8333, 0.2546], ["H", 1.0, 0.3333, 0.2546], ["O", 0.4941, 0.0603, 0.9623], ["La", 0.5056, 0.1511, 0.881], ["O", 0.1974, 0.8011, 0.6306], ["O", 0.8571, 0.3154, 0.8098], ["O", 0.3192, 0.4861, 0.6796], ["O", 0.9715, 0.6141, 0.8592], ["O", 0.1548, 0.3122, 0.8214], ["O", 0.9659, 0.9789, 0.9635], ["O", 0.4991, 0.9369, 0.8677], ["O", 0.5755, 0.6953, 0.8427], ["O", 0.76, 0.7175, 0.7518], ["O", 0.0484, 0.0646, 0.8889], ["Si", 0.6178, 0.2056, 0.9423], ["La", 0.6969, 0.5614, 0.9289], ["Si", 0.2046, 0.5328, 0.8827], ["O", 0.2257, 0.6776, 0.8973], ["O", 0.6796, 0.8564, 0.9621], ["O", 0.5452, 0.2826, 0.926], ["La", 0.2734, 0.8058, 0.8455], ["La", 0.7743, 0.7874, 0.6665], ["O", 0.7784, 0.3473, 0.8616], ["La", 0.6452, 0.9264, 0.8292], ["O", 0.9114, 0.7975, 0.9088], ["Si", 0.7545, 0.3508, 0.8272], ["O", 0.3731, 0.725, 0.9585], ["O", 0.6566, 0.8924, 0.7374], ["La", 0.3906, 0.5163, 0.8132], ["Si", 0.1181, 0.0975, 0.7043], ["La", 0.861, 0.1342, 0.7178], ["O", 0.1313, 0.6341, 0.6767], ["Si", 0.8543, 0.6395, 0.8419], ["O", 0.136, 0.8019, 0.7389], ["La", 0.3036, 0.7601, 0.771], ["O", 0.2645, 0.3643, 0.7727], ["O", 0.2356, 0.4403, 0.9044], ["O", 0.7799, 0.5051, 0.82], ["O", 0.5853, 0.6733, 0.9006], ["O", 0.1629, 0.7938, 0.8013], ["O", 0.9837, 0.2261, 0.7758], ["Si", 0.6963, 0.5922, 0.7264], ["O", 0.5728, 0.4463, 0.74], ["O", 0.1533, 0.2914, 0.6306], ["O", 0.4053, 0.9668, 0.7398], ["O", 0.3559, 0.2402, 0.8837], ["La", 0.5698, 0.2323, 0.7406], ["O", 0.2714, 0.5756, 0.8517], ["O", 0.5367, 0.9948, 0.6326], ["O", 0.6969, 0.0072, 0.6777], ["O", 0.5132, 0.7309, 0.6626], ["O", 0.9224, 0.7853, 0.8269], ["La", 0.0135, 0.8568, 0.7816], ["La", 0.1875, 0.1563, 0.8501], ["O", 0.8411, 0.1336, 0.9636], ["La", 0.3519, 0.4563, 0.7265], ["O", 0.4694, 0.5198, 0.631], ["O", 0.4294, 0.8085, 0.8127], ["La", 0.9894, 0.3369, 0.9346], ["Si", 0.4376, 0.1888, 0.8136], ["O", 0.0382, 0.5253, 0.9602], ["O", 0.298, 0.1588, 0.6272], ["O", 0.6196, 0.6449, 0.7043], ["Si", 0.9042, 0.9313, 0.8973], ["Si", 0.1529, 0.6478, 0.6436], ["O", 0.7916, 0.2664, 0.7553], ["La", 0.7947, 0.4167, 0.6644], ["O", 0.5967, 0.2216, 0.8255], ["Si", 0.6905, 0.0191, 0.6434], ["O", 0.1542, 0.3173, 0.9597], ["La", 0.0364, 0.5531, 0.7198], ["La", 0.4692, 0.816, 0.7018], ["O", 0.2843, 0.616, 0.6323], ["La", 0.4315, 0.1111, 0.6591], ["Si", 0.832, 0.9872, 0.9531], ["O", 0.6261, 0.2995, 0.6319], ["O", 0.7355, 0.6102, 0.8662], ["Si", 0.2631, 0.9324, 0.722], ["O", 0.4336, 0.1553, 0.7812], ["O", 0.1987, 0.1476, 0.6738], ["O", 0.3073, 0.1368, 0.9622], ["O", 0.8742, 0.4921, 0.9097], ["O", 0.2904, 0.6357, 0.7293], ["O", 0.8184, 0.5744, 0.7109], ["Si", 0.6635, 0.709, 0.8705], ["O", 0.7276, 0.3183, 0.9642], ["O", 0.3263, 0.9739, 0.9179], ["Si", 0.1299, 0.2447, 0.7896], ["O", 0.957, 0.9759, 0.7004], ["O", 0.1169, 0.2276, 0.7195], ["O", 0.2242, 0.0589, 0.7224], ["O", 0.5077, 0.4871, 0.9586], ["O", 0.8241, 0.9861, 0.9189], ["O", 0.8135, 0.6513, 0.6362], ["Si", 0.3295, 0.0109, 0.9507], ["Si", 0.9221, 0.3344, 0.7773], ["O", 0.5824, 0.2474, 0.692], ["O", 0.0184, 0.0108, 0.6319], ["O", 0.3398, 0.0615, 0.8361], ["O", 0.1113, 0.0899, 0.7938], ["O", 0.0083, 0.5212, 0.6299], ["O", 0.0295, 0.4246, 0.8801], ["O", 0.8635, 0.6598, 0.9614], ["O", 0.5022, 0.6618, 0.7693], ["O", 0.8119, 0.1684, 0.6315], ["O", 0.7128, 0.8953, 0.6293], ["La", 0.3246, 0.3138, 0.9281], ["O", 0.7885, 0.8764, 0.8702], ["Si", 0.661, 0.7897, 0.7621], ["Si", 0.3951, 0.576, 0.6523], ["Si", 0.913, 0.4713, 0.8784], ["O", 0.2104, 0.8693, 0.9657], ["O", 0.0387, 0.4915, 0.7696], ["O", 0.7421, 0.8816, 0.7898], ["Si", 0.1587, 0.1556, 0.6407], ["La", 0.0646, 0.7178, 0.9304], ["O", 0.6601, 0.1311, 0.9185], ["La", 0.4928, 0.8262, 0.9217], ["O", 0.3111, 0.9163, 0.6907], ["O", 0.8966, 0.336, 0.6981], ["O", 0.4192, 0.3203, 0.8225]]}, "structure_after_r2scan": {"lattice_angstrom": [[9.567, 5.524, 0.0], [-9.567, 5.524, 0.0], [0.0, 0.0, 47.326]], "sites_fractional": [["Ga", 0.9958, 0.4999, 0.5925], ["Ga", 0.1668, 0.8294, 0.5933], ["Ga", 0.9966, 0.9978, 0.5923], ["Ga", 0.1622, 0.3302, 0.5921], ["Ga", 0.3267, 0.6599, 0.5911], ["Ga", 0.3281, 0.1679, 0.5888], ["Ga", 0.4944, 0.5002, 0.5938], ["Ga", 0.6692, 0.8382, 0.5918], ["Ga", 0.5007, 0.9984, 0.5926], ["Ga", 0.6585, 0.3279, 0.5939], ["Ga", 0.8285, 0.6627, 0.5977], ["Ga", 0.8329, 0.1697, 0.5927], ["N", 0.1636, 0.6634, 0.578], ["N", 0.3335, 0.999, 0.5799], ["N", 0.1599, 0.1637, 0.577], ["N", 0.3284, 0.496, 0.5784], ["N", 0.4959, 0.8288, 0.5799], ["N", 0.4973, 0.3363, 0.5791], ["N", 0.6656, 0.6676, 0.581], ["N", 0.8349, 0.0039, 0.5782], ["N", 0.6636, 0.1653, 0.5787], ["N", 0.827, 0.4978, 0.5808], ["N", 0.9972, 0.8284, 0.5812], ["N", 0.9977, 0.335, 0.5795], ["Ga", 0.166, 0.666, 0.5375], ["Ga", 0.3335, 0.9991, 0.5381], ["Ga", 0.1649, 0.1663, 0.537], ["Ga", 0.3329, 0.499, 0.5377], ["Ga", 0.4996, 0.8328, 0.5381], ["Ga", 0.5008, 0.3349, 0.538], ["Ga", 0.6672, 0.6666, 0.5391], ["Ga", 0.8344, 0.0013, 0.5376], ["Ga", 0.6666, 0.167, 0.538], ["Ga", 0.8321, 0.5002, 0.5391], ["Ga", 0.9989, 0.8319, 0.5392], ["Ga", 0.9997, 0.3336, 0.5382], ["N", 0.0, 0.5, 0.5245], ["N", 0.1667, 0.8333, 0.5245], ["N", 0.0, 0.0, 0.5245], ["N", 0.1667, 0.3333, 0.5245], ["N", 0.3333, 0.6667, 0.5245], ["N", 0.3333, 0.1667, 0.5245], ["N", 0.5, 0.5, 0.5245], ["N", 0.6667, 0.8333, 0.5245], ["N", 0.5, 0.0, 0.5245], ["N", 0.6667, 0.3333, 0.5245], ["N", 0.8333, 0.6667, 0.5245], ["N", 0.8333, 0.1667, 0.5245], ["Ga", 0.0, 0.5, 0.4831], ["Ga", 0.1667, 0.8333, 0.4831], ["Ga", 0.0, 0.0, 0.4831], ["Ga", 0.1667, 0.3333, 0.4831], ["Ga", 0.3333, 0.6667, 0.4831], ["Ga", 0.3333, 0.1667, 0.4831], ["Ga", 0.5, 0.5, 0.4831], ["Ga", 0.6667, 0.8333, 0.4831], ["Ga", 0.5, 0.0, 0.4831], ["Ga", 0.6667, 0.3333, 0.4831], ["Ga", 0.8333, 0.6667, 0.4831], ["Ga", 0.8333, 0.1667, 0.4831], ["N", 0.1667, 0.6667, 0.4696], ["N", 0.3333, 1.0, 0.4696], ["N", 0.1667, 0.1667, 0.4696], ["N", 0.3333, 0.5, 0.4696], ["N", 0.5, 0.8333, 0.4696], ["N", 0.5, 0.3333, 0.4696], ["N", 0.6667, 0.6667, 0.4696], ["N", 0.8333, 1.0, 0.4696], ["N", 0.6667, 0.1667, 0.4696], ["N", 0.8333, 0.5, 0.4696], ["N", 0.0, 0.8333, 0.4696], ["N", 1.0, 0.3333, 0.4696], ["Ga", 0.1667, 0.6667, 0.4282], ["Ga", 0.3333, 1.0, 0.4282], ["Ga", 0.1667, 0.1667, 0.4282], ["Ga", 0.3333, 0.5, 0.4282], ["Ga", 0.5, 0.8333, 0.4282], ["Ga", 0.5, 0.3333, 0.4282], ["Ga", 0.6667, 0.6667, 0.4282], ["Ga", 0.8333, 1.0, 0.4282], ["Ga", 0.6667, 0.1667, 0.4282], ["Ga", 0.8333, 0.5, 0.4282], ["Ga", 0.0, 0.8333, 0.4282], ["Ga", 1.0, 0.3333, 0.4282], ["N", 0.0, 0.5, 0.4147], ["N", 0.1667, 0.8333, 0.4147], ["N", 0.0, 0.0, 0.4147], ["N", 0.1667, 0.3333, 0.4147], ["N", 0.3333, 0.6667, 0.4147], ["N", 0.3333, 0.1667, 0.4147], ["N", 0.5, 0.5, 0.4147], ["N", 0.6667, 0.8333, 0.4147], ["N", 0.5, 0.0, 0.4147], ["N", 0.6667, 0.3333, 0.4147], ["N", 0.8333, 0.6667, 0.4147], ["N", 0.8333, 0.1667, 0.4147], ["Ga", 0.0, 0.5, 0.3733], ["Ga", 0.1667, 0.8333, 0.3733], ["Ga", 0.0, 0.0, 0.3733], ["Ga", 0.1667, 0.3333, 0.3733], ["Ga", 0.3333, 0.6667, 0.3733], ["Ga", 0.3333, 0.1667, 0.3733], ["Ga", 0.5, 0.5, 0.3733], ["Ga", 0.6667, 0.8333, 0.3733], ["Ga", 0.5, 0.0, 0.3733], ["Ga", 0.6667, 0.3333, 0.3733], ["Ga", 0.8333, 0.6667, 0.3733], ["Ga", 0.8333, 0.1667, 0.3733], ["N", 0.1667, 0.6667, 0.3598], ["N", 0.3333, 1.0, 0.3598], ["N", 0.1667, 0.1667, 0.3598], ["N", 0.3333, 0.5, 0.3598], ["N", 0.5, 0.8333, 0.3598], ["N", 0.5, 0.3333, 0.3598], ["N", 0.6667, 0.6667, 0.3598], ["N", 0.8333, 1.0, 0.3598], ["N", 0.6667, 0.1667, 0.3598], ["N", 0.8333, 0.5, 0.3598], ["N", 0.0, 0.8333, 0.3598], ["N", 1.0, 0.3333, 0.3598], ["H", 0.3333, 1.0, 0.3383], ["H", 0.1667, 0.1667, 0.3383], ["H", 0.3333, 0.5, 0.3383], ["H", 0.5, 0.8333, 0.3383], ["H", 0.6667, 0.6667, 0.3383], ["H", 0.6667, 0.1667, 0.3383], ["H", 0.8333, 0.5, 0.3383], ["H", 0.0, 0.8333, 0.3383], ["H", 1.0, 0.3333, 0.3383], ["Ga", 0.0058, 0.506, 0.9988], ["Ga", 0.1707, 0.8358, 0.0044], ["Ga", 0.0018, 0.9993, 0.0012], ["Ga", 0.1679, 0.3348, 0.998], ["Ga", 0.3376, 0.674, 0.9951], ["Ga", 0.3327, 0.1685, 0.0017], ["Ga", 0.5029, 0.5009, 0.9974], ["Ga", 0.6664, 0.8329, 0.001], ["Ga", 0.5023, 0.0047, 0.003], ["Ga", 0.6772, 0.3346, 0.0009], ["Ga", 0.8393, 0.6681, 0.9992], ["Ga", 0.8365, 0.1641, 0.0019], ["N", 0.1729, 0.6688, 0.0135], ["N", 0.3376, 0.0055, 0.0156], ["N", 0.1673, 0.1691, 0.0137], ["N", 0.3365, 0.5047, 0.0111], ["N", 0.5012, 0.8364, 0.0132], ["N", 0.5054, 0.3338, 0.0123], ["N", 0.6693, 0.6664, 0.0125], ["N", 0.8342, 0.9978, 0.0152], ["N", 0.671, 0.1659, 0.0147], ["N", 0.8387, 0.502, 0.0139], ["N", 0.0023, 0.8341, 0.0145], ["N", 0.0018, 0.3358, 0.0127], ["Ga", 0.168, 0.6657, 0.0546], ["Ga", 0.3341, 0.0012, 0.0562], ["Ga", 0.1663, 0.1675, 0.0549], ["Ga", 0.3338, 0.5013, 0.0531], ["Ga", 0.4993, 0.8325, 0.0546], ["Ga", 0.5011, 0.3342, 0.0543], ["Ga", 0.667, 0.6661, 0.0541], ["Ga", 0.8331, 0.9994, 0.0556], ["Ga", 0.6675, 0.1668, 0.0556], ["Ga", 0.8348, 0.5008, 0.0547], ["Ga", 0.9992, 0.8331, 0.0554], ["Ga", 0.0009, 0.3344, 0.0543], ["N", 0.0, 0.5, 0.0684], ["N", 0.1667, 0.8333, 0.0684], ["N", 0.0, 0.0, 0.0684], ["N", 0.1667, 0.3333, 0.0684], ["N", 0.3333, 0.6667, 0.0684], ["N", 0.3333, 0.1667, 0.0684], ["N", 0.5, 0.5, 0.0684], ["N", 0.6667, 0.8333, 0.0684], ["N", 0.5, 0.0, 0.0684], ["N", 0.6667, 0.3333, 0.0684], ["N", 0.8333, 0.6667, 0.0684], ["N", 0.8333, 0.1667, 0.0684], ["Ga", 0.0, 0.5, 0.1098], ["Ga", 0.1667, 0.8333, 0.1098], ["Ga", 0.0, 0.0, 0.1098], ["Ga", 0.1667, 0.3333, 0.1098], ["Ga", 0.3333, 0.6667, 0.1098], ["Ga", 0.3333, 0.1667, 0.1098], ["Ga", 0.5, 0.5, 0.1098], ["Ga", 0.6667, 0.8333, 0.1098], ["Ga", 0.5, 0.0, 0.1098], ["Ga", 0.6667, 0.3333, 0.1098], ["Ga", 0.8333, 0.6667, 0.1098], ["Ga", 0.8333, 0.1667, 0.1098], ["N", 0.1667, 0.6667, 0.1233], ["N", 0.3333, 1.0, 0.1233], ["N", 0.1667, 0.1667, 0.1233], ["N", 0.3333, 0.5, 0.1233], ["N", 0.5, 0.8333, 0.1233], ["N", 0.5, 0.3333, 0.1233], ["N", 0.6667, 0.6667, 0.1233], ["N", 0.8333, 1.0, 0.1233], ["N", 0.6667, 0.1667, 0.1233], ["N", 0.8333, 0.5, 0.1233], ["N", 0.0, 0.8333, 0.1233], ["N", 1.0, 0.3333, 0.1233], ["Ga", 0.1667, 0.6667, 0.1646], ["Ga", 0.3333, 1.0, 0.1646], ["Ga", 0.1667, 0.1667, 0.1646], ["Ga", 0.3333, 0.5, 0.1646], ["Ga", 0.5, 0.8333, 0.1646], ["Ga", 0.5, 0.3333, 0.1646], ["Ga", 0.6667, 0.6667, 0.1646], ["Ga", 0.8333, 1.0, 0.1646], ["Ga", 0.6667, 0.1667, 0.1646], ["Ga", 0.8333, 0.5, 0.1646], ["Ga", 0.0, 0.8333, 0.1646], ["Ga", 1.0, 0.3333, 0.1646], ["N", 0.0, 0.5, 0.1782], ["N", 0.1667, 0.8333, 0.1782], ["N", 0.0, 0.0, 0.1782], ["N", 0.1667, 0.3333, 0.1782], ["N", 0.3333, 0.6667, 0.1782], ["N", 0.3333, 0.1667, 0.1782], ["N", 0.5, 0.5, 0.1782], ["N", 0.6667, 0.8333, 0.1782], ["N", 0.5, 0.0, 0.1782], ["N", 0.6667, 0.3333, 0.1782], ["N", 0.8333, 0.6667, 0.1782], ["N", 0.8333, 0.1667, 0.1782], ["Ga", 0.0, 0.5, 0.2195], ["Ga", 0.1667, 0.8333, 0.2195], ["Ga", 0.0, 0.0, 0.2195], ["Ga", 0.1667, 0.3333, 0.2195], ["Ga", 0.3333, 0.6667, 0.2195], ["Ga", 0.3333, 0.1667, 0.2195], ["Ga", 0.5, 0.5, 0.2195], ["Ga", 0.6667, 0.8333, 0.2195], ["Ga", 0.5, 0.0, 0.2195], ["Ga", 0.6667, 0.3333, 0.2195], ["Ga", 0.8333, 0.6667, 0.2195], ["Ga", 0.8333, 0.1667, 0.2195], ["N", 0.1667, 0.6667, 0.233], ["N", 0.3333, 1.0, 0.233], ["N", 0.1667, 0.1667, 0.233], ["N", 0.3333, 0.5, 0.233], ["N", 0.5, 0.8333, 0.233], ["N", 0.5, 0.3333, 0.233], ["N", 0.6667, 0.6667, 0.233], ["N", 0.8333, 1.0, 0.233], ["N", 0.6667, 0.1667, 0.233], ["N", 0.8333, 0.5, 0.233], ["N", 0.0, 0.8333, 0.233], ["N", 1.0, 0.3333, 0.233], ["H", 0.3333, 1.0, 0.2546], ["H", 0.1667, 0.1667, 0.2546], ["H", 0.3333, 0.5, 0.2546], ["H", 0.5, 0.8333, 0.2546], ["H", 0.6667, 0.6667, 0.2546], ["H", 0.6667, 0.1667, 0.2546], ["H", 0.8333, 0.5, 0.2546], ["H", 0.0, 0.8333, 0.2546], ["H", 1.0, 0.3333, 0.2546], ["O", 0.4867, 0.0591, 0.9627], ["La", 0.4886, 0.1374, 0.8811], ["O", 0.2005, 0.8014, 0.6302], ["O", 0.8311, 0.289, 0.8098], ["O", 0.3211, 0.4998, 0.6804], ["O", 0.9539, 0.5966, 0.8567], ["O", 0.1399, 0.3097, 0.8196], ["O", 0.9659, 0.9769, 0.9632], ["O", 0.4792, 0.9188, 0.8705], ["O", 0.558, 0.6757, 0.8422], ["O", 0.7508, 0.7291, 0.7509], ["O", 0.0316, 0.037, 0.8836], ["Si", 0.612, 0.1984, 0.9421], ["La", 0.6969, 0.5542, 0.9284], ["Si", 0.1876, 0.5181, 0.8814], ["O", 0.2015, 0.6584, 0.8966], ["O", 0.6802, 0.8571, 0.9617], ["O", 0.5422, 0.2774, 0.9256], ["La", 0.2556, 0.788, 0.844], ["La", 0.7722, 0.7971, 0.6668], ["O", 0.761, 0.3314, 0.8621], ["La", 0.6375, 0.9167, 0.8307], ["O", 0.8991, 0.7825, 0.9085], ["Si", 0.7324, 0.3279, 0.8277], ["O", 0.369, 0.7248, 0.9578], ["O", 0.6123, 0.8765, 0.7368], ["La", 0.3776, 0.5111, 0.8109], ["Si", 0.1081, 0.1135, 0.7036], ["La", 0.8468, 0.1434, 0.716], ["O", 0.166, 0.6496, 0.6775], ["Si", 0.832, 0.6173, 0.8398], ["O", 0.137, 0.8198, 0.738], ["La", 0.3441, 0.825, 0.7694], ["O", 0.249, 0.3542, 0.7709], ["O", 0.2168, 0.423, 0.9029], ["O", 0.7524, 0.4786, 0.8192], ["O", 0.566, 0.6483, 0.9005], ["O", 0.1654, 0.7949, 0.7991], ["O", 0.9679, 0.2176, 0.7741], ["Si", 0.693, 0.6011, 0.7261], ["O", 0.569, 0.4568, 0.7403], ["O", 0.1495, 0.296, 0.6302], ["O", 0.4053, 0.9935, 0.7316], ["O", 0.3507, 0.2414, 0.8843], ["La", 0.558, 0.2401, 0.7411], ["O", 0.2596, 0.5642, 0.8511], ["O", 0.5303, 0.9993, 0.6323], ["O", 0.6829, 0.0115, 0.6773], ["O", 0.514, 0.7339, 0.6603], ["O", 0.8953, 0.7593, 0.8235], ["La", 0.0103, 0.8534, 0.7808], ["La", 0.1845, 0.1649, 0.8495], ["O", 0.8437, 0.133, 0.9628], ["La", 0.3465, 0.4688, 0.7278], ["O", 0.4628, 0.5083, 0.6315], ["O", 0.4218, 0.8019, 0.8134], ["La", 0.9892, 0.3389, 0.9341], ["Si", 0.4171, 0.1608, 0.8134], ["O", 0.0362, 0.5244, 0.9603], ["O", 0.2932, 0.1617, 0.6269], ["O", 0.6185, 0.6473, 0.7024], ["Si", 0.8908, 0.9133, 0.8957], ["Si", 0.1598, 0.6509, 0.6441], ["O", 0.7515, 0.2233, 0.7561], ["La", 0.7865, 0.4305, 0.6657], ["O", 0.5744, 0.1987, 0.8272], ["Si", 0.684, 0.0238, 0.6431], ["O", 0.1556, 0.3193, 0.9595], ["La", 0.04, 0.5678, 0.7215], ["La", 0.4356, 0.8086, 0.6971], ["O", 0.2848, 0.6135, 0.6313], ["La", 0.4311, 0.1243, 0.6591], ["Si", 0.8329, 0.9855, 0.9522], ["O", 0.6267, 0.3065, 0.6319], ["O", 0.7196, 0.5913, 0.8656], ["Si", 0.2497, 0.95, 0.7187], ["O", 0.416, 0.1044, 0.7825], ["O", 0.1938, 0.1588, 0.6736], ["O", 0.3029, 0.1376, 0.962], ["O", 0.8716, 0.4863, 0.9091], ["O", 0.2863, 0.6523, 0.7322], ["O", 0.82, 0.5862, 0.7122], ["Si", 0.6428, 0.6851, 0.8701], ["O", 0.7242, 0.3116, 0.9637], ["O", 0.3159, 0.969, 0.9183], ["Si", 0.1137, 0.2379, 0.7883], ["O", 0.948, 0.9894, 0.6991], ["O", 0.1038, 0.2437, 0.7176], ["O", 0.2109, 0.0752, 0.7227], ["O", 0.5107, 0.4875, 0.959], ["O", 0.8266, 0.9829, 0.918], ["O", 0.8114, 0.656, 0.6366], ["Si", 0.3222, 0.0094, 0.9509], ["Si", 0.8873, 0.3085, 0.7764], ["O", 0.5799, 0.2614, 0.6923], ["O", 0.015, 0.0151, 0.6316], ["O", 0.3171, 0.0452, 0.8377], ["O", 0.0967, 0.0841, 0.7933], ["O", 0.0097, 0.5269, 0.6317], ["O", 0.0135, 0.4079, 0.878], ["O", 0.8612, 0.6554, 0.9614], ["O", 0.4898, 0.6498, 0.7694], ["O", 0.8084, 0.1719, 0.6314], ["O", 0.7105, 0.9025, 0.629], ["La", 0.3289, 0.3227, 0.9279], ["O", 0.7651, 0.8535, 0.8709], ["Si", 0.6405, 0.788, 0.7612], ["Si", 0.3958, 0.5762, 0.6518], ["Si", 0.9, 0.4589, 0.8772], ["O", 0.2033, 0.8684, 0.966], ["O", 0.9826, 0.467, 0.767], ["O", 0.7151, 0.8843, 0.7887], ["Si", 0.1547, 0.1603, 0.6405], ["La", 0.0636, 0.7155, 0.9298], ["O", 0.6475, 0.1153, 0.919], ["La", 0.4918, 0.8266, 0.9198], ["O", 0.2763, 0.9273, 0.6864], ["O", 0.8928, 0.3538, 0.6993], ["O", 0.4005, 0.2971, 0.818]]}, "definitions": "The barrier for holes is the channel's valence edge less the insulator's, and that for electrons is the insulator's conduction edge less the channel's. By our own rule, the glass's valence edge passes over one filled level for every 20 anions, which in oxides usually puts it 0.2 to 0.7 eV under the highest, and with nitrogen can put it further. Its conduction edge passes over up to as many empty levels that are spread over fewer than ten atoms.", "run_times": ["r²SCAN and HSE06 on the channel's crystal (4 atoms): 11 s on 16 vCPUs (Intel Xeon).", "melt, quench and vibrations of the glass with PET-MAD, 6 runs (99 atoms): 2,179 to 2,580 s each on 4 vCPUs (AMD EPYC).", "r²SCAN relaxation of the glass in the DFT code, 6 runs (99 atoms): 121 to 336 s each on 16 vCPUs (AMD EPYC, Intel Xeon).", "levels of the glass in the DFT code, once with HSE06 and twice with dielectric-dependent PBE0, 6 runs (99 atoms): 197 to 767 s each on 16 vCPUs (AMD EPYC, Intel Xeon).", "melt and quench of the insulator on the channel with PET-MAD, 10 runs (287 atoms): 859 to 2,000 s each on 16 vCPUs (AMD EPYC, Intel Xeon).", "r²SCAN relaxation of the stack in the DFT code, 10 runs (377 atoms): 502 to 1,003 s each on 16 vCPUs (AMD EPYC, Intel Xeon)."]}